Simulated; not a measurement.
{"formula": "TlNbOCl4", "space_group": "Pbca", "property": "spin–orbit splittings at the band edges", "method": {"name": "r²SCAN with spin–orbit coupling", "program": "dft", "known_error": "In our tests on 11 semiconductors with no atom heavier than tellurium, r²SCAN's split-off energies were typically 5% under the measured ones (in Carrier and Wei, arXiv:cond-mat/0403409), while its gaps are usually too narrow, and its spin splittings have had only one test against measurement (Sakano et al., arXiv:1205.3005)."}, "notes": ["The bands, and so the gap, were made self-consistent with spin–orbit coupling, with no atom moved.", "The crystal has an inversion, which with time reversal keeps every level twofold, so no band's spins are split.", "The remaining notes are on the crystal's structure and ground state.", "A real form can lie above another if it is made at high pressure or temperature. DFT can also misrank two forms, as r²SCAN puts rutile above anatase, and hcp Co above bcc.", "The gap of a halide in r²SCAN+rVV10 is typically 25 to 35% too narrow, by our tests."], "caution": "The crystal's structure or ground state is in some doubt; see the notes after the results.", "structure": {"cell": {"a": 7.825, "b": 14.909, "c": 12.409}, "sites": [["Tl", "8c", 0.009, 0.1558, 0.1003], ["Nb", "8c", 0.1847, 0.5897, 0.7568], ["O", "8c", 0.0909, 0.0901, 0.7653], ["Cl", "8c", 0.1289, 0.6446, 0.9339], ["Cl", "8c", 0.1386, 0.0608, 0.3173], ["Cl", "8c", 0.1526, 0.7401, 0.6872], ["Cl", "8c", 0.1848, 0.5352, 0.5749]], "relaxed_in": "r²SCAN+rVV10", "starting_structure": "a calculated one from the Materials Project"}, "values": {"r²SCAN_gap_without_the_coupling_eV": 2.3, "r²SCAN_gap_with_the_coupling_eV": 2.27, "valence_top_at": "Γ", "conduction_bottom_at": "Γ", "valence_spin_splitting_meV": 0, "valence_spin_splitting_coefficient_α_eV_Å": 0, "conduction_spin_splitting_meV": 0, "conduction_spin_splitting_coefficient_α_eV_Å": 0}, "ground_state": {"method": "r²SCAN+rVV10", "program": "dft", "energy_above_hull_meV_per_atom": 6, "magnetic_order": "none"}, "notes_on_the_results": {"notes": ["Without the coupling, neither edge is a threefold level that lies clear of the other bands, so no split-off energy is given.", "The remaining notes are on the crystal's structure and ground state.", "The crystal lies 6 meV per atom above another structure of this formula, one from our own calculations in space group C2."]}, "run_times": {"this_property": ["r²SCAN single point, 2 runs (56 atoms): 14 s (12 k-points) and 30 s (45 k-points) on 16 vCPUs (Intel Xeon).", "r²SCAN single point with band energies, 2 runs (56 atoms, 12 k-points): 32 s (bands at 5 k-points) and 1.7 min (bands at 52 k-points) on 16 vCPUs (Intel Xeon).", "r²SCAN+SOC single point with band energies (56 atoms, 12 k-points, with a search for the band edges over many further k-points): 2.4 min on 16 vCPUs (Intel Xeon).", "Together these used 85 vCPU-minutes."]}}